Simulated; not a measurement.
{"material": "amorphous Ni₅₄Ta₄₀P₆", "family": "amorphous metals", "design": {"base": "Ni", "second": "Ta", "second_percent": 40, "third": "P", "third_percent": 6, "fourth": null, "fourth_percent": 0}, "nominal_atomic_percent": {"Ni": 54.0, "P": 6.0, "Ta": 40.0}, "method": "One cell of this glass, which learned potentials quenched from the melt and DFT then relaxed. One cell's values scatter about the glass's. So fast a quench leaves more disorder than a real glass has, and the composition may really crystallise or unmix. VASP then calculated the cells in r²SCAN at one k-point, without spin. A cell counts as relaxed if no force is over 0.15 eV/Å. For the moduli, our DFT code relaxed the atoms of this cell further, to a tolerance of 0.01 eV/Å, in r²SCAN at one k-point, at VASP's volume and with spin treated as in VASP. No atom moved by more than 0.03 Å. Our DFT code then relaxed the atoms again under each of six strains, at ±1%. A cell gives no moduli if an atom then moves by over 0.15 Å. One k-point is coarse for a metal, so a finer mesh could move the moduli either way. The moduli are Voigt's averages, an upper bound. Neighbours are counted within the mean of their solid-angle shells (but within 0.4 Å of the sum of their covalent radii for a pair of B or P with B, Si, P or Ge), and their means are over the atoms. The mean bond length averages each kind of bond's median. The formation energy is from the elements' crystals and molecules, whose runs had their own cutoff and k-meshes, with no correction.", "check_against_measurements": {"summary": "Against measurements on amorphous metals, this method's mean error, and its root-mean-square error in a change, were: density 3% high and 9% (31 cases); Young's modulus 9% low and 17% (58 cases, and 2 with no value). Over amorphous materials of all sorts, they were 1% high and 2% for 50 bond lengths, and 1% high and 13% for 53 coordination numbers. No formation energy or thermal conductivity was compared. Magnetisations were compared almost only for alloys rich in Fe, Co and Ni. The spins start parallel, so a dilute alloy can keep a moment here and really be no ferromagnet, as Co₄₅Y₅₅ did, with 0.12 T. Moduli for which DFT relaxed the atoms under strain, as here, weren't compared with measurements. In those that were, a learned potential proposed how the atoms shift, which relaxes them less fully, and so gives stiffer values. So this record's method is probably further below measured moduli, on average, than that comparison shows.", "properties": {"density": {"bar": "missed, with an error in a change of 9%, against a bar of 5.5% and 80% for predicting no change", "least_change_taken_as_resolved": "10%"}, "Young's modulus": {"bar": "unchecked", "least_change_taken_as_resolved": "22%"}}}, "atoms_in_the_cell": {"Ni": 54, "P": 6, "Ta": 40}, "density_g_per_cm3": 12.974, "youngs_modulus_gpa": 148.118, "mean_coordination": 12.2, "mean_bond_length_angstrom": 2.668, "formation_energy_ev_per_atom": -0.234, "bulk_modulus_gpa": 219.927, "shear_modulus_gpa": 53.366, "failures": [], "structure_from_the_learned_potential": {"cubic_cell_side_angstrom": 11.085, "positions_angstrom": {"Ni": [[1.698, 6.126, 2.365], [9.668, 2.827, 3.591], [7.903, 6.155, 0.814], [5.82, 10.44, 9.262], [7.674, 3.098, 7.968], [7.496, 9.7, 1.838], [9.997, 0.527, 4.061], [4.357, 3.262, 6.478], [9.423, 6.847, 10.049], [2.748, 5.582, 4.914], [6.364, 4.947, 2.385], [7.148, 2.736, 3.758], [4.183, 0.343, 0.073], [0.587, 9.764, 8.986], [6.344, 6.463, 4.254], [0.997, 5.666, 9.174], [1.01, 0.877, 8.101], [9.174, 9.378, 9.13], [0.322, 3.068, 9.439], [3.837, 9.135, 1.932], [8.048, 0.673, 8.529], [0.521, 7.791, 10.525], [3.436, 7.67, 6.012], [10.562, 8.838, 5.412], [9.576, 3.633, 5.954], [0.656, 4.271, 7.059], [4.018, 5.258, 1.493], [10.918, 4.372, 2.147], [5.142, 5.594, 6.208], [5.624, 4.061, 0.152], [10.239, 4.725, 10.842], [7.984, 10.827, 10.74], [2.413, 4.025, 2.999], [0.98, 10.503, 3.924], [8.118, 7.449, 2.827], [5.648, 6.327, 10.569], [9.94, 5.998, 6.246], [7.623, 5.106, 6.309], [2.266, 3.277, 5.396], [3.501, 5.196, 9.888], [1.131, 6.846, 6.466], [3.284, 1.753, 3.888], [3.033, 1.03, 6.392], [7.579, 0.248, 3.736], [0.106, 0.013, 1.543], [4.398, 8.827, 10.576], [7.673, 4.795, 9.928], [9.837, 9.219, 0.431], [8.926, 2.619, 10.054], [4.118, 2.559, 9.914], [9.963, 2.07, 7.816], [0.971, 8.63, 1.896], [10.661, 2.408, 0.715], [2.616, 0.251, 2.03]], "P": [[10.167, 6.992, 4.013], [5.896, 10.169, 0.406], [6.29, 2.683, 1.785], [5.829, 7.664, 6.17], [8.551, 10.086, 5.194], [6.484, 3.324, 5.97]], "Ta": [[1.679, 9.824, 6.519], [2.389, 8.023, 8.691], [1.627, 4.294, 0.332], [9.668, 4.682, 8.377], [8.256, 7.64, 5.496], [5.864, 7.555, 1.64], [1.968, 9.82, 0.062], [10.292, 0.499, 10.06], [2.957, 5.467, 7.416], [10.539, 7.717, 8.007], [10.355, 6.698, 1.432], [5.353, 0.444, 2.46], [7.573, 6.766, 8.179], [5.613, 1.389, 7.77], [10.081, 10.635, 7.127], [9.773, 9.376, 2.954], [0.38, 1.795, 5.751], [7.231, 9.607, 7.384], [8.467, 3.814, 1.237], [4.991, 7.512, 8.533], [8.731, 1.0, 1.703], [3.198, 10.93, 8.891], [2.482, 2.828, 8.14], [5.534, 4.339, 8.616], [4.028, 6.98, 3.454], [6.549, 1.818, 10.444], [2.864, 7.099, 0.377], [4.532, 9.85, 6.756], [8.279, 1.473, 5.901], [7.399, 8.335, 10.532], [4.716, 3.966, 4.031], [3.768, 2.593, 1.376], [0.381, 4.774, 4.529], [8.518, 5.058, 3.891], [6.194, 9.23, 4.175], [0.92, 2.014, 2.788], [1.461, 7.873, 4.204], [3.41, 10.115, 4.168], [5.4, 1.033, 5.154], [1.767, 1.472, 10.824]]}}, "structure_relaxed_by_dft": {"cubic_cell_side_angstrom": 11.068, "positions_angstrom": {"Ni": [[1.741, 6.13, 2.353], [9.71, 2.815, 3.484], [7.919, 6.197, 0.833], [5.824, 10.423, 9.297], [7.639, 3.143, 8.004], [7.497, 9.7, 1.826], [9.973, 0.559, 4.121], [4.248, 3.278, 6.504], [9.379, 6.869, 9.995], [2.823, 5.528, 4.932], [6.407, 4.981, 2.409], [7.257, 2.971, 3.925], [4.223, 0.36, 0.036], [0.559, 9.779, 8.997], [6.405, 6.489, 4.258], [1.022, 5.621, 9.182], [0.948, 0.893, 8.096], [9.159, 9.37, 9.115], [0.297, 3.053, 9.45], [3.711, 9.008, 1.935], [7.984, 0.654, 8.591], [0.475, 7.788, 10.43], [3.452, 7.642, 5.973], [10.577, 9.0, 5.304], [9.592, 3.577, 5.827], [0.642, 4.224, 7.053], [4.086, 5.211, 1.457], [10.927, 4.402, 2.127], [5.173, 5.578, 6.179], [5.723, 4.016, 0.216], [10.204, 4.757, 10.828], [7.917, 10.732, 10.742], [2.439, 4.057, 2.987], [1.049, 10.641, 3.921], [8.165, 7.515, 2.789], [5.513, 6.273, 10.658], [9.917, 5.946, 6.211], [7.601, 4.943, 6.07], [2.248, 3.26, 5.35], [3.468, 5.172, 9.831], [1.146, 6.776, 6.438], [3.214, 1.667, 3.909], [3.002, 1.005, 6.408], [7.55, 0.398, 3.75], [0.11, 0.042, 1.513], [4.356, 8.794, 10.509], [7.641, 4.898, 9.927], [9.778, 9.188, 0.447], [8.883, 2.67, 10.038], [4.067, 2.637, 10.009], [9.912, 2.102, 7.794], [0.961, 8.653, 1.901], [10.6, 2.416, 0.733], [2.629, 0.199, 2.011]], "P": [[10.292, 7.057, 4.011], [5.853, 10.036, 0.431], [6.323, 2.653, 1.956], [5.857, 7.674, 6.144], [8.519, 10.162, 5.161], [6.327, 3.219, 6.087]], "Ta": [[1.688, 9.776, 6.548], [2.391, 7.969, 8.693], [1.641, 4.25, 0.329], [9.67, 4.7, 8.379], [8.351, 7.698, 5.466], [5.872, 7.594, 1.638], [1.936, 9.764, 0.028], [10.218, 0.534, 10.035], [2.958, 5.443, 7.422], [10.548, 7.749, 7.914], [10.382, 6.717, 1.407], [5.342, 0.356, 2.44], [7.539, 6.577, 7.977], [5.505, 1.377, 7.829], [10.024, 10.639, 7.102], [9.769, 9.416, 2.927], [0.424, 1.783, 5.747], [7.223, 9.602, 7.369], [8.451, 3.822, 1.233], [4.999, 7.349, 8.473], [8.711, 0.991, 1.653], [3.151, 10.926, 8.888], [2.448, 2.818, 8.21], [5.505, 4.291, 8.638], [4.077, 6.868, 3.454], [6.53, 1.793, 10.516], [2.833, 7.032, 0.361], [4.544, 9.802, 6.812], [8.192, 1.503, 6.011], [7.301, 8.239, 10.359], [4.746, 3.904, 4.017], [3.801, 2.529, 1.462], [0.44, 4.829, 4.514], [8.642, 5.175, 3.767], [6.278, 9.267, 4.166], [0.974, 2.069, 2.732], [1.528, 7.905, 4.204], [3.419, 10.078, 4.17], [5.342, 0.987, 5.162], [1.767, 1.466, 10.849]]}}, "run_times": ["tight r²SCAN relaxation in our DFT code, 6 runs (100 atoms): 63 to 96 s each on 16 vCPUs (AMD EPYC, Intel Xeon).", "r²SCAN relaxations in our DFT code at a strain of each sign, 17 runs (100 atoms): 91 to 303 s each on 16 vCPUs (AMD EPYC, Intel Xeon)."]}